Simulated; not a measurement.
{"material": "amorphous SiO₂/largely crystalline HfO₂ with an oxide layer of 50% Tc and 50% Yb", "family": "dipole layers between amorphous silica and largely crystalline hafnia", "design": {"dopant": "Tc", "codopant": "Yb", "share": 50}, "added_cations_1e14_per_cm2": {"Tc": 3.63, "Yb": 3.63}, "method": "Learned potentials made this structure. NEP89 quenched the two films, and PET-MAD relaxed them, and then, with every mass set to 25 u, melted the middle of the stack at 5000 K, held it at 3200 K for 4.5 ps, cooled it to 1400 K in 9 ps and then to 100 K, and relaxed it. r²SCAN in VASP at 420 eV (PAW, Γ point, dipole correction) then relaxed it for up to 12 steps, towards 0.12 eV/Å. Atoms tagged 0 stayed where the potentials put them, and those tagged 2 moved as one body. A threshold shift is the vacuum step of a blank, which is the same stack with a layer of HfO₂, less this stack's. The learned potential is poor for open 4f shells, so it melted Lu in place of Yb, and only the DFT relaxation tells the two apart. There Yb is trivalent, with its 4f electrons held in the core, so their levels are left out of the gap. In trials with Tc alone, no chain of bonds joined the silica to the hafnia in 8 of 11 cells. The shift of such a cell is that of two separate faces with the oxide between them, and not of a bonded gate stack. Our DFT code has no PAW file of Eu, Gd or Yb with 4f in the core, so VASP calculated these cells. The undoped ones are our DFT code's.", "check_against_measurements": "This method missed its check: for six elements, differences between mean shifts were 0.32 V off, where 0.25 was allowed and predicting no change gives 0.44. That supports a large change's direction, and not its size. The other quantities are unchecked. No measured shift was compared for Tc. No measured shift was compared for Yb.", "limits": "There is no silicon channel, gate metal or fixed charge, and the layer was put at the interface by hand. The potentials have no explicit long-range electrostatics. PET-MAD's energies favour large dipoles more than r²SCAN's do, so it probably exaggerates differences between layers. The slab's free faces can set its gap. The melt's height is fixed by an assumed volume for each oxide, which the added thickness mostly repeats.", "note": "This is one small glass. Its step scatters from glass to glass by 0.6 to 1.2 V, depending on the layer, so only the mean of many is a prediction. A state's shares are of its weight inside VASP's PAW spheres, and another division would give other shares.", "zero_of_the_shifts": "The blank only adds HfO₂ to HfO₂, which should shift nothing, yet its vacuum step lies 0.26 ± 0.05 V from that of the stack with no layer, for an unknown cause. So the zero of these shifts is unsure by about that much, and those from the blank were mostly more negative than the measured ones.", "r2SCAN": {"vacuum_step_hafnia_less_silica_eV": -1.448, "slab_gap_eV": 1.591, "highest_filled_state_shares": {"O": 0.92, "Si": 0.0, "Hf": 0.05, "Yb": 0.02, "Tc": 0.0}, "lowest_empty_state_shares": {"O": 0.38, "Si": 0.01, "Hf": 0.0, "Yb": 0.02, "Tc": 0.59}, "threshold_shift_V": 0.681, "largest_force_left_eV_per_angstrom": 0.288, "dopants": {"Tc": {"effective_coordination_number": 3.95, "oxygen_bond_angstrom": 1.721, "share_of_its_oxygens_on_Si": 0.12, "share_of_its_oxygens_on_Hf": 0.29}, "Yb": {"effective_coordination_number": 4.69, "oxygen_bond_angstrom": 2.17, "share_of_its_oxygens_on_Si": 0.28, "share_of_its_oxygens_on_Hf": 0.61}}, "Si_O_Si_bridges": 45, "oxygens_on_one_Si": 7, "O_O_bonds": 0}, "structure_from_the_learned_potentials": {"cell_angstrom": [10.5, 10.5, 31.0], "elements": "O Si Si O O Si Si O O Si O O O O O O Si Si O O O O O Si O O O O O Si O O Si Si Si O O O O O Si O Si O O Si O Si O O O O O O Si Si Si O Si O Si O O O O O Si Si Si O O O O O Hf O O O O O Hf O Hf O Hf O O O O Hf O O O O O Hf O Hf Hf O Hf O O Hf Hf O O O O Hf O O Hf O O Hf Hf O Hf Hf O Hf Hf O O O Hf O O O O Hf O Hf O O Hf Hf O O O O O O O O Yb O Tc O O O O O Yb O Tc Yb O O Tc O O Yb Tc O O O O O O O", "tags": "1000100101101101111100110000111110100111001011001001100111001011001001112222122121212212112222211222212112121122122112121111112121122112221111111111111111111111111111111111", "positions_angstrom": [[1.7, 2.448, 10.969], [0.858, 0.258, 6.652], [0.683, 7.931, 6.304], [0.767, 7.976, 7.934], [9.207, 3.028, 13.357], [5.648, 7.048, 6.558], [1.409, 3.101, 6.717], [6.191, 7.793, 11.749], [6.904, 7.275, 5.506], [2.775, 1.689, 11.898], [0.445, 9.196, 12.107], [8.52, 2.298, 8.179], [6.735, 2.712, 12.233], [6.183, 0.042, 11.946], [2.857, 6.079, 8.024], [8.39, 7.971, 16.851], [2.396, 6.364, 12.487], [5.892, 1.551, 11.423], [9.887, 6.968, 11.114], [2.012, 8.969, 10.121], [10.346, 3.455, 6.458], [1.143, 9.414, 5.77], [2.777, 2.271, 13.499], [9.776, 8.616, 11.185], [4.306, 6.373, 5.902], [8.108, 4.556, 6.958], [7.948, 8.412, 7.591], [8.141, 2.042, 5.706], [8.338, 9.11, 11.709], [7.601, 2.547, 9.455], [8.656, 4.813, 11.69], [4.04, 6.251, 12.553], [4.658, 7.359, 11.502], [8.178, 8.204, 5.97], [6.798, 9.211, 11.236], [1.36, 10.481, 8.174], [1.685, 6.778, 5.776], [6.39, 1.569, 9.868], [6.542, 9.314, 9.627], [2.098, 7.895, 13.108], [8.206, 0.493, 6.26], [6.148, 6.028, 7.706], [8.315, 3.183, 12.068], [6.993, 0.261, 7.354], [2.127, 6.494, 10.841], [2.175, 9.098, 11.758], [1.627, 2.932, 8.304], [8.802, 3.104, 6.783], [9.935, 9.263, 9.706], [5.395, 8.51, 7.288], [6.852, 3.969, 9.209], [0.257, 4.558, 10.019], [4.549, 6.65, 10.014], [9.749, 0.4, 6.774], [2.838, 5.842, 6.43], [1.583, 3.582, 9.797], [9.491, 5.54, 10.45], [3.833, 8.73, 11.629], [6.639, 9.308, 8.023], [1.596, 1.596, 6.084], [2.659, 6.102, 16.719], [2.412, 4.269, 6.144], [1.589, 7.193, 16.179], [8.704, 2.478, 10.654], [9.667, 7.594, 5.78], [8.064, 9.692, 5.265], [3.136, 5.954, 9.635], [0.899, 9.18, 9.025], [7.376, 5.182, 8.275], [8.537, 5.884, 9.182], [2.958, 6.587, 18.269], [3.001, 4.362, 9.906], [4.542, 6.514, 23.924], [4.212, 8.264, 25.735], [3.064, 10.014, 25.309], [7.021, 4.764, 25.688], [8.187, 0.996, 21.415], [9.465, 8.267, 25.732], [7.064, 10.018, 23.729], [5.343, 1.544, 14.538], [0.4, 1.265, 24.202], [1.262, 6.804, 20.42], [5.656, 4.764, 24.21], [2.291, 9.868, 19.552], [3.066, 3.014, 25.306], [1.769, 4.77, 25.685], [0.569, 1.348, 19.744], [7.07, 6.508, 23.727], [5.788, 1.508, 22.116], [9.73, 10.479, 20.55], [4.54, 3.014, 23.916], [4.538, 10.017, 23.924], [9.791, 6.518, 23.919], [1.767, 1.265, 25.675], [9.464, 4.77, 25.735], [8.561, 7.648, 18.998], [6.205, 4.558, 22.01], [8.32, 6.515, 25.312], [5.655, 1.267, 24.214], [9.462, 1.26, 25.73], [8.318, 3.016, 25.317], [5.889, 8.296, 22.077], [1.814, 3.018, 23.722], [4.43, 1.829, 20.534], [6.571, 10.074, 21.439], [7.07, 3.015, 23.731], [1.079, 4.078, 19.54], [9.79, 3.019, 23.927], [0.358, 1.223, 22.143], [1.806, 1.048, 18.142], [9.784, 10.015, 23.914], [7.023, 8.264, 25.681], [0.108, 4.127, 17.453], [1.814, 10.012, 23.722], [1.819, 6.514, 23.722], [1.37, 2.789, 21.317], [7.462, 2.967, 21.724], [4.209, 1.269, 25.734], [3.199, 4.576, 19.149], [3.066, 6.514, 25.31], [0.878, 4.756, 22.084], [2.11, 9.861, 21.582], [2.623, 6.397, 21.744], [9.099, 3.751, 20.978], [9.898, 6.027, 18.541], [10.058, 9.009, 18.951], [0.405, 4.769, 24.208], [6.631, 6.737, 18.835], [1.771, 8.267, 25.679], [5.21, 0.084, 20.084], [6.439, 2.756, 19.796], [8.318, 10.014, 25.311], [7.02, 1.269, 25.69], [10.156, 5.43, 20.506], [8.351, 0.947, 18.602], [4.211, 4.76, 25.729], [0.404, 8.268, 24.204], [5.652, 8.266, 24.21], [7.053, 8.973, 14.628], [0.257, 9.132, 21.629], [2.884, 1.254, 21.601], [7.922, 9.206, 20.241], [3.24, 1.818, 16.307], [1.46, 5.294, 13.176], [2.373, 0.18, 12.169], [9.829, 9.295, 14.901], [6.257, 6.452, 21.088], [1.66, 9.888, 16.953], [7.392, 2.316, 18.31], [6.327, 1.993, 17.067], [8.464, 3.591, 17.872], [4.966, 4.821, 18.121], [3.32, 10.162, 14.636], [3.321, 2.332, 18.846], [1.484, 8.929, 15.045], [4.072, 6.033, 15.957], [8.464, 8.241, 15.133], [1.495, 8.238, 18.502], [5.207, 8.018, 17.129], [3.25, 3.674, 21.002], [5.543, 6.367, 17.261], [10.089, 4.766, 15.769], [6.735, 5.969, 16.157], [10.003, 4.93, 13.78], [3.704, 1.335, 14.755], [8.526, 6.597, 20.735], [8.79, 6.835, 14.193], [4.31, 1.884, 11.453], [4.134, 5.967, 20.542], [2.102, 4.618, 17.11], [3.095, 8.247, 22.007], [0.56, 2.237, 17.204]]}, "structure_after_r2SCAN": {"cell_angstrom": [10.5, 10.5, 31.0], "elements": "O Si Si O O Si Si O O Si O O O O O O Si Si O O O O O Si O O O O O Si O O Si Si Si O O O O O Si O Si O O Si O Si O O O O O O Si Si Si O Si O Si O O O O O Si Si Si O O O O O Hf O O O O O Hf O Hf O Hf O O O O Hf O O O O O Hf O Hf Hf O Hf O O Hf Hf O O O O Hf O O Hf O O Hf Hf O Hf Hf O Hf Hf O O O Hf O O O O Hf O Hf O O Hf Hf O O O O O O O O Yb O Tc O O O O O Yb O Tc Yb O O Tc O O Yb Tc O O O O O O O", "tags": "1000100101101101111100110000111110100111001011001001100111001011001001112222122121212212112222211222212112121122122112121111112121122112221111111111111111111111111111111111", "positions_angstrom": [[1.672, 2.44, 10.968], [0.858, 0.258, 6.652], [0.683, 7.931, 6.304], [0.767, 7.976, 7.934], [9.152, 2.932, 13.35], [5.648, 7.048, 6.558], [1.409, 3.101, 6.717], [6.168, 7.804, 11.774], [6.904, 7.275, 5.506], [2.735, 1.666, 11.893], [0.434, 9.155, 12.107], [8.52, 2.298, 8.179], [6.688, 2.72, 12.201], [6.168, 0.049, 11.938], [2.857, 6.079, 8.024], [8.396, 7.648, 16.919], [2.38, 6.326, 12.472], [5.856, 1.549, 11.398], [9.866, 6.957, 11.121], [2.008, 8.954, 10.124], [10.346, 3.455, 6.458], [1.143, 9.414, 5.77], [2.709, 2.249, 13.503], [9.76, 8.603, 11.176], [4.306, 6.373, 5.902], [8.108, 4.556, 6.958], [7.948, 8.412, 7.591], [8.141, 2.042, 5.706], [8.325, 9.1, 11.702], [7.578, 2.532, 9.443], [8.668, 4.765, 11.696], [4.024, 6.23, 12.562], [4.644, 7.349, 11.519], [8.178, 8.204, 5.97], [6.784, 9.211, 11.237], [1.36, 10.481, 8.174], [1.685, 6.778, 5.776], [6.346, 1.569, 9.842], [6.534, 9.309, 9.628], [2.069, 7.843, 13.12], [8.206, 0.493, 6.26], [6.148, 6.028, 7.706], [8.278, 3.146, 12.055], [6.993, 0.261, 7.354], [2.117, 6.482, 10.834], [2.142, 9.072, 11.765], [1.627, 2.932, 8.304], [8.802, 3.104, 6.783], [9.935, 9.266, 9.706], [5.395, 8.51, 7.288], [6.852, 3.969, 9.209], [0.25, 4.55, 10.021], [4.541, 6.64, 10.031], [9.749, 0.4, 6.774], [2.838, 5.842, 6.43], [1.57, 3.576, 9.793], [9.483, 5.527, 10.461], [3.801, 8.706, 11.663], [6.639, 9.308, 8.023], [1.596, 1.596, 6.084], [2.8, 5.816, 16.805], [2.412, 4.269, 6.144], [1.8, 6.938, 16.209], [8.67, 2.428, 10.653], [9.667, 7.594, 5.78], [8.064, 9.692, 5.265], [3.134, 5.943, 9.629], [0.899, 9.18, 9.025], [7.376, 5.182, 8.275], [8.529, 5.874, 9.195], [3.157, 6.341, 18.324], [2.993, 4.352, 9.913], [4.566, 6.114, 23.964], [4.235, 7.864, 25.775], [3.087, 9.614, 25.349], [7.044, 4.364, 25.728], [8.239, 0.607, 21.469], [9.488, 7.867, 25.772], [7.087, 9.618, 23.769], [5.275, 1.648, 14.554], [0.423, 0.865, 24.242], [1.398, 6.325, 20.404], [5.68, 4.364, 24.25], [2.322, 9.559, 19.654], [3.09, 2.614, 25.346], [1.792, 4.37, 25.725], [0.566, 0.983, 19.806], [7.093, 6.108, 23.767], [5.826, 1.109, 22.158], [9.773, 10.081, 20.601], [4.563, 2.614, 23.956], [4.561, 9.617, 23.964], [9.814, 6.118, 23.959], [1.791, 0.865, 25.715], [9.488, 4.37, 25.775], [8.622, 7.27, 19.079], [6.233, 4.131, 22.047], [8.343, 6.115, 25.352], [5.678, 0.867, 24.253], [9.486, 0.86, 25.77], [8.341, 2.616, 25.357], [5.936, 7.919, 22.125], [1.838, 2.618, 23.762], [4.483, 1.44, 20.571], [6.621, 9.685, 21.496], [7.093, 2.615, 23.77], [1.09, 3.677, 19.615], [9.814, 2.619, 23.966], [0.454, 0.794, 22.184], [1.828, 0.763, 18.248], [9.807, 9.615, 23.954], [7.046, 7.864, 25.72], [0.166, 3.839, 17.515], [1.838, 9.612, 23.762], [1.842, 6.114, 23.762], [1.439, 2.42, 21.391], [7.498, 2.559, 21.784], [4.232, 0.869, 25.774], [3.225, 4.312, 19.257], [3.09, 6.114, 25.35], [0.878, 4.356, 22.147], [2.131, 9.54, 21.676], [2.687, 6.056, 21.832], [9.073, 3.41, 21.005], [9.905, 5.634, 18.61], [10.13, 8.596, 19.004], [0.428, 4.369, 24.248], [6.691, 6.305, 18.951], [1.794, 7.867, 25.719], [5.268, -0.292, 20.14], [6.516, 2.332, 19.822], [8.341, 9.614, 25.351], [7.044, 0.869, 25.73], [10.202, 5.028, 20.57], [8.421, 0.564, 18.656], [4.234, 4.36, 25.769], [0.427, 7.868, 24.244], [5.676, 7.866, 24.25], [7.254, 8.897, 14.736], [0.304, 8.731, 21.668], [2.95, 0.902, 21.657], [7.973, 8.828, 20.289], [3.182, 1.862, 16.303], [1.463, 5.236, 13.156], [2.351, 0.159, 12.175], [10.008, 9.009, 15.093], [6.35, 6.051, 21.195], [1.806, 9.615, 17.061], [7.481, 1.932, 18.348], [6.46, 1.593, 17.084], [8.547, 3.213, 17.944], [5.01, 4.387, 18.261], [3.343, 10.179, 14.691], [3.366, 1.954, 18.918], [1.684, 8.73, 15.149], [4.214, 5.576, 16.07], [8.581, 8.04, 15.247], [1.619, 7.929, 18.598], [5.541, 7.508, 17.013], [3.273, 3.32, 21.051], [5.712, 5.857, 17.342], [10.22, 4.502, 15.812], [6.94, 5.286, 16.372], [10.039, 4.76, 13.829], [3.655, 1.367, 14.774], [8.61, 6.244, 20.812], [8.789, 6.632, 14.29], [4.273, 1.867, 11.469], [4.2, 5.617, 20.646], [2.144, 4.39, 17.276], [3.102, 7.901, 22.055], [0.614, 1.949, 17.281]]}, "run_times": ["melt and quench of 2 cells with the learned potential PET-MAD, 64 runs (172 atoms): 3,918 to 6,129 s each on 4 vCPUs (AMD EPYC).", "r²SCAN relaxation in VASP, 125 runs (172 atoms): 1,512 to 23,569 s each on 16 vCPUs (AMD EPYC, Intel Xeon).", "HSE06 single point in VASP, 4 runs (172 atoms): 1,584 to 2,868 s each on 16 vCPUs (AMD EPYC).", "r²SCAN relaxation in VASP, with no result as it passed its time limit, 2 runs: 24,004 s each on 16 vCPUs (AMD EPYC)."]}